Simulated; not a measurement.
{"formula": "Ag4ZnF6", "space_group": "P4/mnc", "property": "elastic stiffness", "method": {"name": "r²SCAN, from the stresses under small strains with the atoms relaxed, at 0 K", "program": "dft", "known_error": "In our tests of r²SCAN on semiconductors and insulators without moments, the bulk modulus was typically 6% from the measured one (167 crystals), and the shear modulus 4%, mostly too high (57)."}, "notes": ["The remaining notes are on the crystal's structure and ground state.", "r²SCAN puts Cu's and Ag's filled d levels too high, so such a compound's gap is typically 1 to 2 eV too narrow, and can close."], "caution": "Some of these results are doubtful; see the notes after them.", "values": {"bulk_modulus_GPa": null, "shear_modulus_GPa": null, "young_modulus_GPa": null, "poisson_ratio": null, "elastically_stable": null, "elastic_constants_GPa": null, "density_g_per_cm3": 6.66}, "structure": {"cell": {"a": 6.556, "c": 7.083}, "sites": [["Ag", "8g", 0.1509, 0.6509, 0.25], ["Zn", "2a", 0, 0, 0], ["F", "4e", 0, 0, 0.2787], ["F", "8h", 0.1049, 0.2964, 0]], "relaxed_in": "r²SCAN", "starting_structure": "a calculated one from the Alexandria database"}, "ground_state": {"method": "r²SCAN", "program": "dft", "energy_above_hull_meV_per_atom": 54, "magnetic_order": "none"}, "notes_on_the_results": {"notes": ["A strain of about 1% moves atoms by up to 1.26 Å, and that cell ends about 21 meV per atom below the relaxed crystal. So the crystal is unstable, or only a small barrier keeps it from a lower structure, and there are no reliable elastic constants. Atoms of the site Ag move furthest, one of them roughly along [1−11], under the strain ε₂ = +1%, ε₅ = −1.5% (x along a and y in the plane of a and b).", "A linear fit to the stresses all the same gives, in GPa, C₁₁ = 86.6, C₁₂ = 65.0, C₁₃ = 45.3, C₃₃ = 68.4, C₄₄ = 28.4, C₆₆ = 21.9 (atoms relaxed under strains of about 1%, x along a and y in the plane of a and b). Hill's mean of those gives a bulk modulus of 59.9 GPa and a shear modulus of 20.1 GPa. These numbers may be far off, and don't count as results.", "That fit includes the lower structure's stress, so its numbers aren't this crystal's."]}, "run_times": {"this_property": ["r²SCAN relaxation in a fixed cell for the elastic constants, 4 runs (22 atoms, 64 k-points): from 16 s (4 steps) to 42 s (10 steps) on 16 vCPUs (AMD EPYC), summing to 2.0 min."]}}